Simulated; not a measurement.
{"series": "Al(C2H5)2* + RuCl2(CO)3* → Al(C2H5)2Cl* + RuCl(CO)3*, on the clean faces of conductors", "what_changes": "the face", "about": "These values are gathered from the members' own records, and the series may have further members that aren't given here. A pair of members is compared in the methods that have both. The methods disagree on it if two put it in opposite orders, each by more than any stated margin, and it's otherwise too close to tell if one is within that margin. Signs are counted likewise. A percentage is null where the mean size is within the margin. Agreement between methods doesn't show that they're right.", "quantities": [{"quantity": "the reaction's energy, in eV", "methods_and_checks": ["Plane-wave PAW DFT. rev-vdW-DF2 made the structures and vibrations, from starts that learned potentials proposed, and r²SCAN+rVV10, optB88-vdW and RPBE are single points on those structures. optB88-vdW is close kin to rev-vdW-DF2, so their agreement shows little, and RPBE has no dispersion, so it binds large fragments too weakly. A star marks what is adsorbed. Each fragment is alone in its cell on a clean face, where a film that grows is crowded and rough. Energies are electronic, with no zero-point energy unless they say so. Against 9 binding energies of H, O and small molecules on Ru, Rh and Ir, derived from measurements, the mean absolute error was 0.33 eV (29% of the mean size) in rev-vdW-DF2, 0.49 (43%) in r²SCAN+rVV10, 0.33 (29%) in optB88-vdW and 0.29 (25%) in RPBE. In rev-vdW-DF2, all of them were too strong. RPBE's error is mostly that of NH₃ and two alkanes, which it binds too weakly or not at all. In rev-vdW-DF2, 7 differences between them of over 0.2 eV (0.61 on average) were 25% off, and 100% had the right sign. So rev-vdW-DF2 missed our pass mark (0.2 eV and 25%, with differences under 50% off and 85% right in sign). Trends between faces are barely tested. No measured case had a halogen, a precursor or a large ligand, or was on Mo or a compound. In all 26 whole reactions that were checked against tabulated enthalpies (of metal halides, carbonyls and RuO₄), all four methods put the way from the gaseous precursor to the film too far uphill, by a mean 1.6 to 1.9 eV a molecule (47% to 57% of the mean size). Their spread doesn't show this error, and how it's shared among the steps is unknown."], "members": [{"member": "RuAl(100)", "rev-vdW-DF2": -1.32, "r²SCAN+rVV10": -1.38, "optB88-vdW": -1.2, "RPBE": -0.85}, {"member": "RuAl(110)", "rev-vdW-DF2": -0.89, "r²SCAN+rVV10": -1.02, "optB88-vdW": -0.85, "RPBE": -0.45}]}, {"quantity": "the barrier, as the rise from the reactants to the highest of them, the top and the products, in eV"}]}